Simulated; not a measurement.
{"material": "amorphous Si₆₁Al₃₉ oxynitride with 17% N", "nominal_atomic_percent": {"Al": 14.64, "N": 10.62, "O": 51.84, "Si": 22.9}, "how_its_cells_were_made": "The learned potential PET-MAD-S 1.6 cooled 6 melts of about 100 atoms (starting temperature 3800 to 4400 K) at 83 to 97 K/ps, with its pressure corrected to DFT's, to 45% of their starting temperature, and then to 300 K in a few ps. VASP, in r²SCAN+rVV10 without spin, then relaxed each glass's atoms and volume at 0 K. Springs kept the hot anions from pairing. So fast a quench leaves more disorder than a real glass has, and the composition may really crystallise or unmix.", "cell": "Number 2 of 6. One cell's values scatter about the glass's.", "atoms_in_the_cell": {"Al": 14, "N": 10, "O": 52, "Si": 23}, "structure": {"method": "A learned potential's quench, last relaxed in r²SCAN+rVV10 by our DFT code.", "cubic_cell_side_angstrom": 10.691, "positions_angstrom": {"Al": [[8.95, 1.66, 4.75], [0.84, 5.95, 7.79], [0.8, 0.99, 2.93], [8.57, 6.63, 1.09], [3.62, 6.91, 2.91], [9.71, 9.37, 5.46], [10.47, 6.83, 5.47], [2.07, 9.9, 10.04], [0.21, 7.37, 3.03], [6.15, 1.02, 5.84], [7.27, 10.55, 3.7], [1.81, 2.98, 7.29], [9.87, 4.02, 3.49], [2.01, 9.03, 4.25]], "N": [[5.06, 6.53, 9.85], [9.67, 7.87, 1.73], [0.3, 8.39, 4.61], [7.48, 5.19, 6.1], [2.04, 1.44, 6.35], [6.25, 4.34, 0.69], [4.88, 8.2, 3.11], [2.74, 8.19, 10.05], [3.48, 8.46, 5.33], [9.1, 4.97, 0.5]], "O": [[5.07, 8.93, 8.71], [0.28, 2.01, 7.88], [5.02, 8.88, 0.53], [0.43, 4.3, 2.3], [10.27, 2.04, 3.59], [3.29, 0.57, 10.57], [10.24, 5.92, 3.97], [6.64, 0.13, 9.83], [7.88, 2.19, 0.58], [6.9, 6.88, 1.17], [2.02, 7.73, 2.85], [0.4, 7.12, 8.93], [4.05, 6.59, 7.27], [4.48, 0.57, 8.17], [1.68, 10.64, 8.61], [6.73, 7.05, 7.78], [5.02, 4.21, 5.29], [6.67, 10.13, 2.15], [4.49, 1.05, 5.28], [0.99, 6.17, 0.54], [6.08, 7.36, 5.34], [4.03, 10.55, 2.25], [9.41, 3.56, 5.2], [8.96, 1.31, 6.45], [3.47, 4.17, 10.69], [8.29, 3.82, 2.68], [6.49, 2.56, 6.69], [6.68, 10.55, 7.14], [1.65, 4.59, 8.49], [2.68, 2.51, 8.9], [8.94, 3.6, 7.84], [7.2, 1.48, 4.38], [1.96, 1.59, 1.79], [0.55, 9.05, 0.0], [5.1, 2.4, 9.83], [4.36, 5.95, 1.7], [0.01, 10.11, 6.69], [5.56, 4.65, 7.89], [2.06, 0.2, 4.09], [2.49, 4.2, 6.27], [2.98, 2.84, 4.18], [0.8, 3.58, 10.6], [8.76, 7.72, 5.95], [8.9, 10.34, 0.45], [1.56, 6.76, 6.4], [4.5, 2.35, 1.6], [8.9, 10.4, 4.33], [0.19, 10.24, 2.22], [10.14, 5.56, 6.75], [6.08, 9.87, 4.8], [3.29, 5.86, 4.54], [8.88, 1.22, 9.11]], "Si": [[5.14, 8.56, 4.72], [5.23, 9.41, 2.02], [1.0, 0.5, 7.28], [7.32, 6.91, 6.26], [2.98, 1.35, 4.99], [4.43, 8.11, 9.96], [3.44, 1.14, 1.53], [5.37, 6.22, 8.21], [2.17, 3.82, 9.84], [0.09, 4.75, 0.82], [10.03, 9.42, 1.16], [9.3, 2.02, 7.81], [5.85, 10.35, 8.45], [1.2, 7.49, 10.27], [3.91, 1.48, 9.29], [6.14, 4.08, 6.47], [8.01, 0.8, 10.4], [8.94, 4.45, 6.46], [3.45, 4.19, 4.99], [7.89, 3.77, 1.12], [4.9, 3.38, 0.41], [3.14, 6.95, 5.98], [5.65, 5.98, 0.72]]}}, "density": {"method": "The volume that VASP's r²SCAN+rVV10 gave after the learned potential's quench.", "known_error": "It was 4% from the measured density (root mean square) in 45 oxide glasses and dense films.", "g_per_cm3": 2.71}, "thermal_conductivity": {"method": "Calculated by the harmonic theory of Allen and Feldman, in r²SCAN+rVV10 without spin, by our plane-wave PAW DFT code. That relaxed the cell's atoms again at its volume, to 0.003 eV/Å, and found its force constants by perturbation theory, at 500 eV and Γ. They were interpolated to 4×4×4 wavevectors, with the long-ranged forces of the Born charges. A mode's diffusivity sums its couplings to the others by the heat flux, and we gave that sum's delta function a Gaussian's standard deviation of 1.6 meV, which is four spacings of the lower half of the modes. The modes have Bose–Einstein statistics, and the structure is frozen at every temperature. Anharmonicity, the long free paths of sound waves, any electrons' heat and a film's interfaces are left out.", "known_error": "It usually reads low, and it failed its check on films. For about 55 bulk oxide glasses at room temperature, it gave a median 0.8 of the measured value, and 0.65 to 1.1 for eight in ten. About a quarter of those were measured as diffusivities, which we multiplied by our own heat capacities. For 19 oxide and nitride films the median was 0.8 too, but that range was 0.5 to 1.6, and it predicted the changes between one laboratory's films no better than assuming none. In–Zn and In–Ga–Zn oxides read 0.45 to 0.75, and no oxide of Hf or Zr could be checked. Other temperatures are nearly unchecked, and the cold values can be much lower still, as Si₃N₄'s was at 100 K.", "at_300_k_w_per_m_k": 1.11, "along_x_y_and_z_at_300_k_w_per_m_k": [1.15, 1.2, 0.988], "by_temperature_w_per_m_k": {"100 K": 0.477, "150 K": 0.714, "200 K": 0.888, "250 K": 1.02, "300 K": 1.11, "400 K": 1.24, "500 K": 1.32, "600 K": 1.37}}, "dielectric_response": {"method": "Perturbation theory in r²SCAN+rVV10 by our DFT code, on a shifted 2×2×2 mesh, with the ions' part from the harmonic modes at Γ. One soft mode can dominate that part in a cell.", "known_error": "These weren't themselves checked against measurements. In 356 oxide cells both constants were a median 2% above those of a method in VASP, whose static constant erred by about 25% against measured oxides. That one was 1.6 to 1.8 times too high for five of nine films with much La or Zr, and only 0.4 to 0.6 of the four highest measured constants, those of Nb₂O₅, SrTa₂O₆, LaLuO₃ and a bismuth borate.", "electronic_dielectric_constant": 2.69, "static_dielectric_constant": 5.89, "mean_born_charges_e": {"Al": 2.71, "N": -2.06, "O": -1.76, "Si": 3.23}}, "run_times": ["r²SCAN+rVV10 relaxation, perturbation theory with a field and Allen–Feldman sums in our DFT code (99 atoms): 403 s on 16 vCPUs (AMD EPYC)."]}